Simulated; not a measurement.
{"formula": "Ti6GeTe2", "space_group": "P-62m", "property": "relaxed structure and formation energy", "method": {"name": "r²SCAN", "program": "dft", "known_error": "On compounds other than oxides and halides in our tests, it missed measured formation enthalpies by 0.06 eV per atom and volumes by 1.6% on average. Its competing phases and elements may have used any of our builds. Put on one zero, their energies agreed within 0.13 meV per atom in nine of ten, but about one magnetic run in fifty ended in another state."}, "notes": ["A learned potential took the relaxation's first steps, and DFT finished it. No distortion of lower symmetry was looked for, except any that an order of spins or orbitals brings, so the crystal may be unstable against one.", "The values with spin–orbit coupling rest on a further run, with no atom moved and the spins started along c. All the others leave it out.", "The hull is built from a list of measured and predicted phases of these elements, in the same method. Most of those were relaxed by a learned potential and then loosely by DFT, which in a few left the potential's cell as it was.", "In our tests the cohesive energies of 22 transition metals missed by 0.4 eV per atom on average, and a compound carries its elements' errors in proportion.", "The states at the Fermi level are averaged over about 0.1 eV.", "A label such as Ti1 counts that element's sites, in the structure's order.", "Our list of phases has no other structure of this formula, so none was compared.", "r²SCAN can give a metal moments that are too large, or that the real one lacks, and can choose the wrong order."], "structure": {"cell": {"a": 7.123, "c": 3.681}, "sites": [["Ti", "3f", 0.3832, 0, 0], ["Ti", "3g", 0.7561, 0, 0.5], ["Ge", "1a", 0, 0, 0], ["Te", "2d", "1/3", "2/3", 0.5]], "relaxed_in": "r²SCAN", "before_relaxation": {"source": "a guess, made by putting other elements into another crystal's structure, and relaxing or resizing it with learned potentials", "space_group": "P-62m", "cell": {"a": 7.115, "c": 3.693}, "sites": [["Ti", "3f", 0.3856, 0, 0], ["Ti", "3g", 0.7588, 0, 0.5], ["Ge", "1a", 0, 0, 0], ["Te", "2d", "1/3", "2/3", 0.5]]}}, "values": {"formation_energy_eV_per_atom": -0.565, "energy_above_hull_meV_per_atom": 52, "cohesive_energy_eV_per_atom": 4.62, "band_gap_eV": 0.0, "states_at_fermi_level_per_eV_per_atom": 0.71, "unenhanced_sommerfeld_coefficient_mJ_per_K2_per_mol_of_atoms": 1.67, "density_g_per_cm3": 6.31, "volume_Å3_per_atom": 17.97, "magnetic_order": "ferromagnetic", "kind_of_order_is_decided_in_this_method": true, "net_moment_μB_per_formula_unit": 2.33, "formation_energy_with_spin_orbit_eV_per_atom": -0.56, "band_gap_with_spin_orbit_eV": 0.0, "states_at_fermi_level_with_spin_orbit_per_eV_per_atom": 0.7, "dimensions_of_bonding": 3, "is_polar": false, "nearest_neighbours_Å": {"Ti–Ge": 2.53, "Ti–Te": 2.75}, "neighbours": {"Ti1": "1 Ge at 2.73 Å, 4 Te at 2.88 Å and 6 Ti (4 at 3.02 and 2 at 3.23 Å)", "Ti2": "2 Ge at 2.53 Å, 2 Te at 2.75 Å and 8 Ti (2 at 3.01, 4 at 3.02 and 2 at 3.23 Å)", "Ge": "9 Ti (6 at 2.53 and 3 at 2.73 Å) [tricapped trigonal prism]", "Te": "9 Ti (3 at 2.75 and 6 at 2.88 Å)"}, "shortest_distances_of_other_pairs_Å": {"Ge–Ge": 3.68}, "lowest_mixture_of_other_formulas": [{"formula": "Ti5Te4", "space_group": "I4/m", "share_of_atoms": 0.5, "formation_energy_eV_per_atom": -0.788, "structure_is_from": "the Materials Project"}, {"formula": "Ti2Ge", "space_group": "P-62m", "share_of_atoms": 0.333, "formation_energy_eV_per_atom": -0.67, "structure_is_from": "Alexandria"}, {"formula": "Ti", "share_of_atoms": 0.167}], "energy_above_that_mixture_meV_per_atom": 52}, "notes_on_the_results": {"notes": ["Through its 4 Te, Ti1 shares edges with 8 Ti, and corners with 16 Ti (Ti–Te–Ti 65 to 140°). Through its 2 Te, Ti2 shares edges with 2 Ti, and corners with 12 Ti (Ti–Te–Ti 65 to 140°). That count leaves out Ge.", "The formation energy is relative to ω-Ti (lower in r²SCAN than its usual form), diamond Ge and trigonal Te.", "The relaxed crystal is itself among the listed phases, one built by analogy with a form of Ti₆GeSb₂."]}, "run_times": {"relaxation_and_ground_state": ["The learned potential PET-MAD, first guess at the structure, which DFT may not use (9 atoms): 9 s on 4 vCPUs (AMD EPYC).", "r²SCAN single point, 8 runs (9 atoms): from 11 s (250 k-points, light settings) to 47 s (686 k-points, spin-polarised) on 4 vCPUs (AMD EPYC), summing to 3.2 min.", "r²SCAN single point, 2 runs (18 atoms, spin-polarised, light settings): 13 s (5×5×5 k-mesh) and 20 s (180 k-points) on 16 vCPUs (AMD EPYC).", "r²SCAN relaxation, 3 runs (spin-polarised): from 17 s (9 atoms, 270 k-points, 5 steps) to 2.8 min (18 atoms, 150 k-points, 12 steps) on 16 vCPUs (AMD EPYC), summing to 4.7 min.", "r²SCAN relaxation (9 atoms, 270 k-points, 8 steps): 34 s on 4 vCPUs (AMD EPYC).", "r²SCAN single point (9 atoms, 250 k-points, spin-polarised, light settings): 1.9 min on 4 vCPUs (AMD EPYC).", "r²SCAN single point with band energies (9 atoms, 686 k-points, bands at 132 k-points, spin-polarised): 27 s on 16 vCPUs (AMD EPYC).", "r²SCAN single point with density of states (9 atoms, 128 k-points, 1,024-point k-mesh for the density of states, spin-polarised): 13 s on 16 vCPUs (AMD EPYC).", "r²SCAN+SOC single point with density of states (9 atoms, 128 k-points, 1,024-point k-mesh for the density of states): 36 s on 16 vCPUs (AMD EPYC).", "Together these used 2.1 vCPU-hours."]}}